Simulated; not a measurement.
{"reaction": "SnH2F2 → SnHF2 + H", "what": "Loss of H from difluorodihydridotin as a radical, in the gas", "about": "Each species is calculated as one uncharged molecule in vacuum, in its lowest form found, whatever its form in a real solid, liquid or vapour. Molecules are chosen to fill series, and some have never been made.", "series": ["Loss of H from MH2F2 as a radical, in the gas", "Loss of X from SnF2X2 as a radical, in the gas", "Loss of H from SnH2Z2 as a radical, in the gas", "Loss of H from SnHₙF₄₋ₙ as a radical, in the gas"], "method": {"program": "The DFT code, in Gaussian basis sets, with all electrons and scalar relativity (X2C).", "structures": "Shapes, conformers and spins were searched with the learned potential OrbMol-v2. The lowest few of each spin were then relaxed in PBE0-D3(BJ), which also gave the harmonic vibrations. That used x2c-TZVPPall on C and H, and the energies' basis on other atoms.", "energies": "Single points on those structures, each with a search for lower electronic states, in x2c-TZVPPall (quadruple zeta from K on) with added diffuse functions, and with no counterpoise correction. Open shells are unrestricted, and so is a singlet where that lowers it. Each species has the spin that is lowest in ωB97M-V, which is the main method. ωB97M(2) is a double hybrid.", "CCSD(T)": "On restricted Hartree–Fock orbitals, in x2c-TZVPPall, plus MP2's change on going to x2c-QZVPPall with added diffuse functions. Hf to Hg instead have cc-pwCVTZ-PP and cc-pwCVQZ-PP, with core potentials. The valence is correlated, with any shells just under it, and the rest is frozen. It isn't extrapolated to a complete basis.", "thermal_terms": "An ideal gas at 1 bar, of rigid rotors with PBE0-D3(BJ)'s unscaled harmonic vibrations. The entropy of modes under about 100 cm⁻¹ is damped by Grimme's formula. Only one conformer counts, so entropies and free energies of floppy molecules are rough. All the methods share these terms, and the spin–orbit shift.", "charges_and_bond_orders": "Intrinsic charges and spin populations come from the DFT code's own form of intrinsic atomic orbitals, and bond orders are Wiberg–Mayer indices in similar orbitals.", "spin_orbit_coupling": "Its shift is that of self-consistent two-component PBE0, in a triple-zeta basis with spin–orbit core potentials on heavy atoms. A light degenerate radical has its first-order lowering instead, and a free F, Cl or Br atom has its hydride's shift plus that lowering (an atom's from the DFT code's built-in PBE atom)."}, "check_against_measurements": "On 36 measured main-group bond enthalpies (nearly all to H, halogens or alkyls, and none of them to Ga or In), ωB97M-V is off by a mean of 10 kJ/mol (3.1%), and passes the marks that were set beforehand. Its changes between like molecules are 18% off, and 40 of the 40 clear ones have the right sign. The other methods' mean errors are PBE0-D3(BJ) 4.7% on 39, r²SCAN-D4 5.4% on 39, ωB97M(2) 3.3%, CCSD(T) 3.3% on 38. Cases that the two ωB97M functionals were probably fitted to don't count for those.", "check_of_the_search": "Of 139 random reactions that were searched again, with 2.5 times the effort and other random starts, 0 of 263 species and 2 of 32 saddles came out over 4 kJ/mol lower. The largest fall in a barrier was 41 kJ/mol (13%). The reaction enthalpies moved by a mean of 0.1 kJ/mol (0.04%). That leaves out 1 whose repeat hadn't ended.", "products_less_reactants": {"enthalpy_at_298_K_kJ_per_mol": {"ωB97M-V": 305.2, "PBE0-D3(BJ)": 292.8, "r²SCAN-D4": 290.7, "ωB97M(2)": 307.4, "CCSD(T)": 311.4}, "agreement": "The 5 values agree on its sign. They span 21 kJ/mol, or 7% of ωB97M-V's.", "its_parts_kJ_per_mol": {"ωB97M-V electronic energy": 321.3, "spin–orbit shift": 0.0, "PBE0-D3(BJ) zero-point energy": -21.6, "heating to 298 K": 5.5}, "PBE0-D3(BJ)_entropy_at_298_K_J_per_mol_K": 123, "ωB97M-V_Gibbs_energy_at_1_bar_kJ_per_mol": {"298 K": 269, "500 K": 243, "700 K": 217}, "D3(BJ)_dispersion's_part_of_PBE0's_value_kJ_per_mol": 1.1}, "the_broken_bond_in_PBE0-D3(BJ)": {"ligand": "H", "distances_Å": {"Sn–H": 1.695}, "bond_order": 0.9, "relaxed_force_constant_N_per_m": 234, "ligand's_intrinsic_charge_e": -0.14, "ligand's_Bader_charge_e": -0.29, "electronic_energy_to_part_the_unrelaxed_fragments_kJ_per_mol": 310, "their_relaxation_afterwards_kJ_per_mol": {"the rest": -2, "the ligand": 0}}, "ceilings_on_the_rate": {"method": "A rough ceiling, as no path was searched: the equilibrium constant, times the rate at which the two products would rejoin if every collision of hard spheres 5 Å across did so, and at most kT/h. A barrier to rejoining, a change of spin or the need to line up makes the real rate lower, perhaps by powers of ten. It's the forward rate alone, in the high-pressure limit, so a small molecule at a reactor's pressure can be far slower, and a surface far faster. The rates aren't checked against measurements, and an error of 10 kJ/mol changes one 8-fold at 300 °C. The methods share their entropies, whose error can be tenfold too, and isn't in the spread.", "200 °C": {"log10_of_the_rate_per_s": {"ωB97M-V": -16.6, "PBE0-D3(BJ)": -15.3, "r²SCAN-D4": -15.0, "ωB97M(2)": -16.9, "CCSD(T)": -17.3}, "spread_across_methods_in_powers_of_ten": 2.3, "in_ωB97M-V": {"set_by": "the products' parting", "ΔH_kJ_per_mol": 307, "log10_of_the_prefactor_of_exp(−ΔH/RT)_per_s": 17.3}}, "300 °C": {"log10_of_the_rate_per_s": {"ωB97M-V": -10.8, "PBE0-D3(BJ)": -9.6, "r²SCAN-D4": -9.4, "ωB97M(2)": -11.0, "CCSD(T)": -11.3}, "spread_across_methods_in_powers_of_ten": 1.9, "in_ωB97M-V": {"set_by": "the products' parting", "ΔH_kJ_per_mol": 308, "log10_of_the_prefactor_of_exp(−ΔH/RT)_per_s": 17.3}}, "400 °C": {"log10_of_the_rate_per_s": {"ωB97M-V": -6.6, "PBE0-D3(BJ)": -5.7, "r²SCAN-D4": -5.5, "ωB97M(2)": -6.8, "CCSD(T)": -7.1}, "spread_across_methods_in_powers_of_ten": 1.6, "in_ωB97M-V": {"set_by": "the products' parting", "ΔH_kJ_per_mol": 308, "log10_of_the_prefactor_of_exp(−ΔH/RT)_per_s": 17.3}}}, "species": [{"species": "SnH2F2", "name": "difluorodihydridotin", "formula": "H2F2Sn", "spin": "singlet", "starts_relaxed": {"by the learned potential": 16, "by DFT, until clearly higher": 3}, "in_PBE0-D3(BJ)": {"bonds_to_the_centre": [{"ligand": "H", "count": 2, "distances_Å": {"Sn–H": 1.694}, "bond_order": 0.9, "relaxed_force_constant_N_per_m": 234, "ligand's_intrinsic_charge_e": -0.14}, {"ligand": "F", "count": 2, "distances_Å": {"Sn–F": 1.911}, "bond_order": 0.61, "relaxed_force_constant_N_per_m": 384, "ligand's_intrinsic_charge_e": -0.6}], "angles_degrees": {"F–Sn–F": [103], "F–Sn–H": [107], "H–Sn–H": [124]}, "centre's_charge_e": {"intrinsic": 1.49, "Bader": 2.04}, "dipole_moment_D": 3.46, "highest_filled_level_eV": -9.89, "orbital_gap_eV": 8.82, "zero_point_energy_kJ_per_mol": 45.9, "entropy_at_298_K_J_per_mol_K": 292, "strongest_harmonic_infrared_bands_[cm⁻¹,km/mol]": [[176, 15], [455, 67], [620, 320], [1990, 33], [2010, 111]], "atoms_Å": "Sn 0.000 0.000 0.000; H 0.399 -1.634 0.202; H -0.007 0.791 -1.499; F 1.147 0.998 1.159; F -1.729 0.257 0.773"}}, {"species": "SnHF2", "name": "difluorohydridotin", "formula": "HF2Sn", "spin": "doublet", "⟨S²⟩_in_ωB97M-V": 0.755, "starts_relaxed": {"by the learned potential": 16, "by DFT, until clearly higher": 3}, "in_PBE0-D3(BJ)": {"bonds_to_the_centre": [{"ligand": "H", "count": 1, "distances_Å": {"Sn–H": 1.748}, "bond_order": 0.88, "relaxed_force_constant_N_per_m": 171, "ligand's_intrinsic_charge_e": -0.12}, {"ligand": "F", "count": 2, "distances_Å": {"Sn–F": 1.921}, "bond_order": 0.65, "relaxed_force_constant_N_per_m": 361, "ligand's_intrinsic_charge_e": -0.59}], "angles_degrees": {"F–Sn–F": [102], "F–Sn–H": [106]}, "centre's_charge_e": {"intrinsic": 1.3, "Bader": 1.7}, "centre's_intrinsic_spin_population": 0.68, "dipole_moment_D": 3.43, "highest_filled_level_eV": -7.63, "orbital_gap_eV": 3.21, "zero_point_energy_kJ_per_mol": 24.3, "entropy_at_298_K_J_per_mol_K": 301, "strongest_harmonic_infrared_bands_[cm⁻¹,km/mol]": [[172, 13], [466, 17], [490, 41], [612, 179], [1703, 72]], "atoms_Å": "Sn 0.000 0.000 0.000; H 1.469 0.863 0.390; F -0.833 0.980 -1.427; F 0.544 -1.607 -0.900"}}, {"species": "H", "name": "hydrogen atom", "formula": "H", "smiles": "[H]", "spin": "doublet", "⟨S²⟩_in_ωB97M-V": 0.75}], "run_times": ["search over shapes, conformers and spins, with the learned potential OrbMol-v2, 2 runs (4 to 5 atoms): 18 to 29 s each on 4 vCPUs (AMD EPYC).", "PBE0-D3(BJ) relaxations and vibrations, in the DFT code, 3 runs (1 to 5 atoms): 4 to 124 s each on 4 vCPUs (AMD EPYC, Intel Xeon).", "single points in four functionals, with PBE0's charges and bond orders, in the DFT code, 3 runs (1 to 5 atoms): 7 to 50 s each on 4 vCPUs (AMD EPYC, Intel Xeon).", "PBE0 single points without and with spin–orbit coupling, in the DFT code, 3 runs (1 to 5 atoms): 3 to 18 s each on 4 vCPUs (AMD EPYC).", "CCSD(T) in a triple-zeta basis, and MP2 in a quadruple-zeta one, in the DFT code, 2 runs (4 to 5 atoms): 12 to 18 s each on 8 vCPUs (AMD EPYC).", "CCSD(T) in a triple-zeta basis, and MP2 in a quadruple-zeta one, in the DFT code (1 atoms): 2 s on 4 vCPUs (AMD EPYC).", "PBE0-D3(BJ) single points of the two unrelaxed fragments, in the DFT code (4 atoms): 5 s on 4 vCPUs (AMD EPYC)."]}